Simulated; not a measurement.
{"formula": "TlRhF6", "space_group": "C2/m", "property": "band gap", "method": {"name": "HSE06, without phonons or spin–orbit coupling, but for the values that name the coupling", "program": "dft", "known_error": "In our tests on 13 compounds of Ru, Rh or Os without moments, to which it gave under 2.3 eV, HSE06's gap was always wider than the measured one, by 0.35 eV on average."}, "notes": ["If this gap lies between the filled and the empty d levels of Rh, excitations within that shell can absorb light far below it.", "The change that spin–orbit coupling makes to the gap is from HSE06 made self-consistent with it.", "In our tests on five halides of Tl or Pb, HSE06's gap with the coupling was 0.4 to 1.0 eV narrower than the measured one."], "values": {"band_gap_eV": 2.65, "gap_type": "direct", "valence_top_at": "Γ", "conduction_bottom_at": "Γ", "least_direct_gap_eV": 2.65, "band_gap_with_spin_orbit_eV": 2.63, "least_direct_gap_with_spin_orbit_eV": 2.63}, "structure": {"cell": {"a": 5.317, "b": 7.925, "c": 5.15, "beta": 101.93}, "sites": [["Tl", "2a", 0, 0, 0], ["Rh", "2d", 0, 0.5, 0.5], ["F", "4i", 0.2138, 0, 0.6866], ["F", "8j", 0.1981, 0.3397, 0.7549]], "relaxed_in": "r²SCAN+rVV10", "starting_structure": "a calculated one from the Alexandria database"}, "ground_state": {"method": "r²SCAN+rVV10", "program": "dft", "energy_above_hull_meV_per_atom": 72, "band_gap_eV": 1.16, "band_gap_with_spin_orbit_eV": 1.15, "magnetic_order": "none"}, "run_times": {"this_property": ["HSE06 single point with band energies (8 atoms, 180 k-points, bands at 5 k-points): 15 s on 16 vCPUs (AMD EPYC).", "HSE06 single point (8 atoms, 42 k-points): 7 s on 16 vCPUs (Intel Xeon).", "HSE06+SOC single point (8 atoms, 42 k-points): 22 s on 16 vCPUs (Intel Xeon).", "Together these used 12 vCPU-minutes."]}}